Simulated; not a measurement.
{"series": "W*, on the clean faces of conductors", "what_changes": "the face", "about": "These values are gathered from the members' own records, and the series may have further members that aren't given here. A pair of members is compared in the methods that have both. The methods disagree on it if two put it in opposite orders, each by more than any stated margin, and it's otherwise too close to tell if one is within that margin. Signs are counted likewise. A percentage is null where the mean size is within the margin. Agreement between methods doesn't show that they're right.", "quantities": [{"quantity": "the energy of W(solid) → W*, in eV", "methods_and_checks": ["Plane-wave PAW DFT. rev-vdW-DF2 made the structures and vibrations, from starts that learned potentials proposed, and r²SCAN+rVV10, optB88-vdW and RPBE are single points on those structures. optB88-vdW is close kin to rev-vdW-DF2, so their agreement shows little, and RPBE has no dispersion, so it binds large fragments too weakly. A star marks what is adsorbed. Each fragment is alone in its cell on a clean face, where a film that grows is crowded and rough. Energies are electronic, with no zero-point energy unless they say so. Against 9 binding energies of H, O and small molecules on Ru, Rh and Ir, derived from measurements, the mean absolute error was 0.33 eV (29% of the mean size) in rev-vdW-DF2, 0.49 (43%) in r²SCAN+rVV10, 0.33 (29%) in optB88-vdW and 0.29 (25%) in RPBE. In rev-vdW-DF2, all of them were too strong. RPBE's error is mostly that of NH₃ and two alkanes, which it binds too weakly or not at all. In rev-vdW-DF2, 7 differences between them of over 0.2 eV (0.61 on average) were 25% off, and 100% had the right sign. So rev-vdW-DF2 missed our pass mark (0.2 eV and 25%, with differences under 50% off and 85% right in sign). Trends between faces are barely tested. No measured case had a halogen, a precursor or a large ligand, or was on Mo or a compound."], "members": [{"member": "W(110)", "rev-vdW-DF2": 1.3, "r²SCAN+rVV10": 1.36, "optB88-vdW": 1.22, "RPBE": 1.2}, {"member": "tetragonal WSi₂(112)", "rev-vdW-DF2": 1.45, "r²SCAN+rVV10": 1.53, "optB88-vdW": 1.44, "RPBE": 1.31}], "agreement": {"margin": 0.05, "all methods but RPBE": {"on_each_member's_sign": {"agree": 2, "disagree": 0}, "on_each_pair's_order": {"agree": 1, "disagree": 0}}, "all methods": {"on_each_member's_sign": {"agree": 2, "disagree": 0}, "on_each_pair's_order": {"agree": 1, "disagree": 0}}, "r²SCAN+rVV10 against rev-vdW-DF2": {"on_each_member's_sign": {"agree": 2, "disagree": 0}, "on_each_pair's_order": {"agree": 1, "disagree": 0}, "mean_difference": 0.07, "mean_absolute_difference_as_percent_of_the_mean_size": 5.1, "mean_absolute_difference_in_changes_between_members_as_percent_of_their_mean_size": 13.3}, "optB88-vdW against rev-vdW-DF2": {"on_each_member's_sign": {"agree": 2, "disagree": 0}, "on_each_pair's_order": {"agree": 1, "disagree": 0}, "mean_difference": -0.045, "mean_absolute_difference_as_percent_of_the_mean_size": 3.3, "mean_absolute_difference_in_changes_between_members_as_percent_of_their_mean_size": 46.7}, "RPBE against rev-vdW-DF2": {"on_each_member's_sign": {"agree": 2, "disagree": 0}, "on_each_pair's_order": {"agree": 1, "disagree": 0}, "mean_difference": -0.12, "mean_absolute_difference_as_percent_of_the_mean_size": 8.7, "mean_absolute_difference_in_changes_between_members_as_percent_of_their_mean_size": 26.7}}}]}